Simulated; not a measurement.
{"formula": "Sm5Tl3", "space_group": "I4/mcm", "property": "electric field gradients and quadrupole couplings", "method": {"name": "r²SCAN", "program": "our DFT code", "known_error": "These runs use our DFT code's usual PAW data, as the ground state did."}, "notes": ["The gradients are for atoms at rest. Vzz is the tensor's principal value of largest size. A site's number counts its element's sites in the structure's order.", "Spin–orbit coupling is left out, which can move the gradients at and beside Tl. In our tests it moved some heavy elements' by next to nothing, and Bi's in Bi₂Se₃ by over half.", "We haven't compared a gradient at Tl1 and Tl2 with measurement, so the known error doesn't cover it.", "The gradients are those of the magnetic state, whose order, uneven filling of the orbitals or slight distortion can give a site a gradient or an asymmetry that the structure's symmetry forbids. Where it makes a site's atoms differ, the largest is given.", "In our tests on five metals of lanthanides with 4f in the core, each relaxed in both codes, our DFT code's and VASP's gradients at atoms other than the lanthanide and Pt differed by up to a quarter, and small ones and their asymmetries by more.", "The remaining notes are on the crystal's structure and ground state.", "Sm is calculated as trivalent, with its 4f electrons held in the core, so their moment and levels are left out. Its PAW file is pslibrary's, regenerated with an added f projector that was set by agreement with VASP.", "The ground state's values with spin–orbit coupling are our DFT code's without it, plus the changes that VASP finds in r²SCAN, since our DFT code can't add it with our PAW files that hold 4f electrons in the core."], "caution": "Some of these results are doubtful; see the notes after them.", "structure": {"cell": {"a": 12.39, "c": 6.23}, "sites": [["Sm", "4b", 0, 0.5, 0.25], ["Sm", "16k", 0.0851, 0.217, 0], ["Tl", "4a", 0, 0, 0.25], ["Tl", "8h", 0.1599, 0.6599, 0]], "relaxed_in": "r²SCAN", "starting_structure": "a calculated one from the Materials Project"}, "values": {"sites": {"Sm1": {"Vzz_1e21_V_per_m2": null}, "Sm2": {"Vzz_1e21_V_per_m2": null}, "Tl1": {"Vzz_1e21_V_per_m2": 45.6, "asymmetry": 0.0, "Vzz_axis": "along c (towards a neighbouring Tl)"}, "Tl2": {"Vzz_1e21_V_per_m2": 10.1, "asymmetry": 0.73, "Vzz_axis": "along c"}}}, "ground_state": {"method": "r²SCAN", "program": "our DFT code", "energy_above_hull_meV_per_atom": 0, "magnetic_order_without_4f_moments": "ferromagnetic", "kind_of_order_is_decided_in_this_method": false}, "notes_on_the_results": {"notes": ["In 10²¹ V/m², Vzz comes out as +26.8 (asymmetry 0.00) at Sm1 and −7.84 (asymmetry 0.61) at Sm2. That isn't given as a value, since the 4f electrons are frozen as a round shell, which leaves out their own gradient.", "The remaining notes are on the crystal's structure and ground state.", "Learned potentials relaxed some other structures of this formula and put them higher, and DFT didn't calculate them, so one may still be lower.", "The magnetic order is undecided, since the lowest states are too close to rank with confidence. DFT often gives a metal weak moments, outside its 4f shells, that the real one lacks, so this one's may not be real."]}, "run_times": {"this_property": ["Our DFT code, r²SCAN single point with electric field gradients (16 atoms, 384 k-points, spin-polarised): 3.7 min on 16 vCPUs (Intel Xeon).", "Our DFT code, r²SCAN single point with electric field gradients on a coarser k-mesh as a check (16 atoms, 180 k-points, spin-polarised): 4.1 min on 4 vCPUs (Intel Xeon).", "Together these used 76 vCPU-minutes."]}}